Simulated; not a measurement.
{"formula": "TmCd2", "space_group": "P6/mmm", "property": "surface energy and work function", "of": {"face": "(1 0 -1 0)", "termination": "Cd, with Tm at 1.41 Å beneath it as cut"}, "method": {"name": "r²SCAN on a slab", "program": "our DFT code", "known_error": "In our r²SCAN tests, work functions were 0.2 eV too low on average and up to 0.7 (37 faces of 16 crystals), and five elements' mean surface energies within 21% of measurement; compounds' are untested."}, "notes": ["The surface stress is rough: in our test on one face of a metal, it went from 0.8 to 1.9 N/m with the mesh and the thickness.", "The cut breaks 24.1 Tm–Cd (3.29 Å) and 12.0 Cd–Cd (2.81 Å) bonds per nm², for the two new faces together.", "The slab is bare and stoichiometric. A learned potential (PET-OMat) chose its cut and starting positions, from which r²SCAN relaxed it. A reconstruction may have been missed, and no other thickness was tried.", "The remaining notes are on the crystal's structure and ground state.", "Tm is calculated as trivalent, with its 4f electrons held in the core, so their moment and levels are left out. Its PAW file is pslibrary's, regenerated with an added f projector that was set by agreement with VASP."], "values": {"surface_energy_J_per_m2": 1.26, "work_function_eV": 4.44, "tensile_surface_stress_averaged_over_directions_N_per_m": 1.9, "outer_atoms_move_out_from_slab_middle_A": {"Cd": 0.11}}, "structure": {"cell": {"a": 4.872, "c": 3.408}, "sites": [["Tm", "1a", 0, 0, 0], ["Cd", "2d", "1/3", "2/3", 0.5]], "relaxed_in": "r²SCAN", "starting_structure": "a measured one from the Crystallography Open Database", "slab": {"atoms": 12, "thickness_A": 16.9, "surface_cell": {"a": 3.41, "b": 4.87, "gamma": 90.0}}}, "ground_state": {"method": "r²SCAN", "program": "our DFT code", "energy_above_hull_meV_per_atom": 0, "magnetic_order_without_4f_moments": "none"}, "notes_on_the_results": {"notes": ["The remaining notes are on the crystal's structure and ground state.", "The crystal's relaxation began in space group P-3m1 with 3 atoms in the primitive cell, and ended within 0.03 Å of the higher symmetry of space group P6/mmm."]}, "run_times": {"this_property": ["The learned potential PET-OMat, first guess at the structure, which DFT may not use (3 atoms): 8 s on 4 vCPUs (Intel Xeon).", "The learned potential PET-OMat, screening and relaxations of candidate slabs, 3 runs (at most 112 atoms): from 22 s (1 face) to 85 s (11 faces) on 16 vCPUs (AMD EPYC), summing to 2.2 min.", "Our DFT code, r²SCAN relaxation in a fixed cell, 4 runs (cell with vacuum): from 11 s (12 atoms, 88 k-points, 4 steps) to 50 s (30 atoms, 40 k-points, 5 steps) on 16 vCPUs (AMD EPYC), summing to 1.9 min.", "Our DFT code, r²SCAN single point, 4 runs: from 19 s (12 atoms, 192 k-points, cell with vacuum) to 73 s (30 atoms, 84 k-points, cell with vacuum) on 16 vCPUs, summing to 2.5 min.", "Our DFT code, r²SCAN single point, 4 runs: from 14 s (3 atoms, 2,880 k-points) to 53 s (15 atoms, 144 k-points, cell with vacuum) on 4 vCPUs (AMD EPYC), summing to 2.7 min.", "Together these used 2.0 vCPU-hours.", "These runs were for 4 cuts of its faces together."]}}